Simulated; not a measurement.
{"formula": "AgAl(SeO4)2", "space_group": "C2/m", "property": "elastic stiffness", "method": {"name": "r²SCAN, from the stresses under strains of about 1% with the atoms relaxed, at 0 K", "program": "dft", "known_error": "In our tests of r²SCAN on semiconductors and insulators without moments, the bulk modulus was typically 6% from the measured one (167 crystals), and the shear modulus 4%, mostly too high (57)."}, "notes": ["The constants are the independent ones, in Voigt's notation, with x along a and y in the plane of a and b.", "The first three moduli are a polycrystal's, as Hill's means of Reuss's and Voigt's bounds, and they give the sound speeds and the Debye temperature. The hydrostatic bulk modulus is a single crystal's, in the limit of zero pressure. The minimum conductivity is Cahill's estimate of what vibrations alone would carry in the same solid fully disordered, at high temperature, and isn't the crystal's.", "An elastically stable crystal can still have unstable vibrations.", "The remaining notes are on the crystal's structure and ground state.", "r²SCAN puts Cu's and Ag's filled d levels too high, so such a compound's gap is typically 0.8 to 1.5 eV too narrow, and can close."], "caution": "Some of these results are doubtful; see the notes after them.", "values": {"bulk_modulus_GPa": 52.2, "shear_modulus_GPa": 29.2, "young_modulus_GPa": 73.8, "poisson_ratio": 0.26, "elastically_stable": true, "elastic_constants_GPa": {"C11": 99.4, "C12": 54.0, "C13": 27.6, "C22": 206, "C23": 39.9, "C33": 66.2, "C44": 27.3, "C55": 19.2, "C66": 44.5, "C15": 16.5, "C25": 14.3, "C35": 18.3, "C46": 14.7}, "density_g_per_cm3": 4.49, "hydrostatic_bulk_modulus_GPa": 36.2, "bulk_modulus_bounds_GPa": [36.2, 68.3], "shear_modulus_bounds_GPa": [23.5, 34.9], "universal_anisotropy_index": 3.3, "bulk_over_shear_modulus": 1.79, "young_moduli_along_x_y_z_GPa": [75.4, 166, 44.7], "linear_compressibilities_along_x_y_z_per_TPa": [8.84, 0.82, 17.9], "longitudinal_sound_speed_km_per_s": 4.51, "transverse_sound_speed_km_per_s": 2.55, "mean_sound_speed_km_per_s": 2.84, "debye_temperature_K": 359, "minimum_lattice_thermal_conductivity_W_per_m_K": 0.97}, "structure": {"cell": {"a": 8.101, "b": 5.314, "c": 7.237, "beta": 87.74}, "sites": [["Ag", "2a", 0, 0, 0], ["Al", "2c", 0, 0, 0.5], ["Se", "4i", 0.3627, 0, 0.2863], ["O", "4i", 0.2276, 0, 0.4617], ["O", "4i", 0.2903, 0, 0.0822], ["O", "8j", 0.0172, 0.2488, 0.6905]], "relaxed_in": "r²SCAN", "starting_structure": "a calculated one, made by putting other elements into a structure from the Materials Project or the Crystallography Open Database and relaxing it with the learned potential PET-OMat"}, "ground_state": {"method": "r²SCAN", "program": "dft", "energy_above_hull_meV_per_atom": 0, "magnetic_order": "none"}, "notes_on_the_results": {"notes": ["The crystal is so anisotropic that its polycrystal's moduli are only a rough guide."]}, "run_times": {"this_property": ["r²SCAN relaxation in a fixed cell for the elastic constants, 9 runs (12 atoms, 128 k-points): from 7 s (2 steps) to 23 s (7 steps) on 16 vCPUs (AMD EPYC), summing to 2.4 min."]}}